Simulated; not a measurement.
{"step": "SiF4* → SiF3* + F*", "face": "CoSi₂(111)", "about": "Part of a network of reactions for the thermal atomic layer deposition of CoSi2 on itself. The slab was cut from the crystal at rev-vdW-DF2's lattice (a = 5.349 Å), and is 10.7 Å thick, with its lowest 50% of atoms held and Si outermost. In rev-vdW-DF2 it had the lowest surface energy of 18 endings of 9 low-index faces that aren't polar, each in its smallest cell, at chemical potentials midway between those of the film's equilibria with its two neighbouring solids. In rev-vdW-DF2's tests of this slab with Cl, CO and an adatom, a finer k-mesh than the energies' moved an energy of adsorption by up to 0.02 eV (1.6%), a wider cell (where the site was the same) by 0.01 eV (1.2%), and more held layers by 0.09 eV (7.5%), where the percentages are of those energies' mean size.", "method": "Plane-wave PAW DFT in our DFT code. rev-vdW-DF2 made the structures and vibrations, from starts that learned potentials proposed, and r²SCAN+rVV10, optB88-vdW and RPBE are single points on those structures. optB88-vdW is close kin to rev-vdW-DF2, so their agreement shows little, and RPBE has no dispersion, so it binds large fragments too weakly. A star marks what is adsorbed. Each fragment is alone in its cell on a clean face, where a film that grows is crowded and rough. Energies are electronic, with no zero-point energy unless they say so. The slab is Co36Si72, with its lowest 54 atoms held, in a cell of 1.12 nm² by 30 Å, with a dipole correction. Its k-mesh is 2×2 shifted for structures and 3×3 shifted for energies, which are extrapolated from a Gaussian smearing of 0.2 eV. Each energy had a search for lower electronic states. rev-vdW-DF2's also tested for a magnet, and the other methods have spin only where it found one. Wavenumbers are with the slab held still, so by the reduced mass the stretch of a bond to one of its atoms is too low, by up to about half where that atom is much the lighter. Reactants and products are each at their lowest found, and apart, from runs that aren't among those timed here. For a metal complex that any cycle doses, a whole silane, H2, O2, O3 and N2O, that is only among the forms in which it lands from the gas. Free molecules and solids were relaxed in rev-vdW-DF2 too, in cells and meshes of their own, and each method has one cutoff for them and the slab. Atoms count as bonded within 1.22 times the sum of their covalent radii plus 0.1 Å, and hollows of different stacking aren't told apart.", "search": "The learned potential PET-MAD began 18 scans and 40 guesses with the bonds half made, and refined the lowest, which it also tried at 24 other places. Another learned potential climbed from 32 copies of the lowest tops. DFT tried 4 of the lowest paths, and a lower one may exist. Moves between sites and conformers are taken to be faster than the step. One calculator jumped between all these structures, which is the likely cause of any warning on its trajectory's energy.", "known_errors": ["Against 15 barriers of small molecules on Ru, Rh, Ir and NiAl, derived from measurements (three are those of functionals that match molecular beams, one of them RPBE), the mean absolute error was 0.41 eV (46% of the mean size) in rev-vdW-DF2, 0.50 (55%) in r²SCAN+rVV10, 0.35 (39%) in optB88-vdW and 0.16 (18%) in RPBE. On average rev-vdW-DF2 put the 7 from the gas 0.56 eV (77%) too low, the 5 splittings on the surface 0.29 eV (31%) too low and the 3 recombinations 0.28 eV (22%) too high. In rev-vdW-DF2, 29 differences between them of over 0.2 eV (0.87 on average) were 58% off, and 86% had the right sign. So rev-vdW-DF2 missed our pass mark (0.2 eV and 25%, with differences under 50% off and 85% right in sign). RPBE met it. Trends between faces are barely tested. No measured case had a halogen, a precursor or a large ligand, or was on Mo or a silicide.", "A random 162 steps were searched again on PET-MAD alone, about three times as hard and from another seed. In rev-vdW-DF2 its top was over 0.1 eV lower (about 14% of a typical barrier) in 24, and that much higher in 11. Only 10 of the lower ones were converged saddles that lead to the products, and those were at most 0.5 eV lower.", "As a test of the program alone, VASP made r²SCAN+rVV10 single points on the same structures for 1099 steps of smaller fragments without spin. Its barriers differed from our DFT code's by a mean 0.004 eV (0.6% of their mean size), and by at most 0.03."], "outcome": "The top is a saddle that was converged on DFT's forces, with a negative curvature along its mode. DFT relaxations from its two sides gave the structures before and after it. Those could stop at 0.05 eV/Å, so either may be a shelf and no true minimum.", "top_above_the_reactants_eV": {"rev-vdW-DF2": 1.04, "r²SCAN+rVV10": 1.09, "optB88-vdW": 1.07, "RPBE": 1.34, "range": "0.30 eV, 26% of their mean size (0.05 eV without RPBE)"}, "top_above_the_free_molecule_eV": {"rev-vdW-DF2": 0.84, "r²SCAN+rVV10": 0.85, "optB88-vdW": 0.79, "RPBE": 1.42, "range": "0.63 eV, 65% of their mean size (0.06 eV without RPBE)", "signs": "agree"}, "reaction_energy_eV": {"rev-vdW-DF2": -0.46, "r²SCAN+rVV10": -0.56, "optB88-vdW": -0.4, "RPBE": -0.15, "range": "0.41 eV, 104% of their mean size (0.16 eV without RPBE)", "signs": "agree"}, "rates": {"about": "By transition-state theory, at kT/h over the highest in free energy of the top and the two sides, with no tunnelling, diffusion or count of equivalent paths. Where two fragments meet, a constant is per site, and is to be multiplied by both coverages. The adsorbate's atoms vibrate harmonically on a rigid slab, with imaginary modes and those under 50 cm⁻¹ raised to that, which understates the entropy of what is loosely bound.", "°C": [200, 300, 400], "forward": {"rev-vdW-DF2_zero_point_change_to_the_top_eV": -0.04, "rev-vdW-DF2_prefactor_over_the_top_at_300_°C_per_s": "8.0e+11", "log10_rate_constant_per_s": {"rev-vdW-DF2": [1.2, 3.1, 4.4], "r²SCAN+rVV10": [0.6, 2.6, 4.0], "optB88-vdW": [0.9, 2.8, 4.2], "RPBE": [-2.0, 0.5, 2.2], "range": [3.2, 2.6, 2.2], "range_without_RPBE": [0.6, 0.5, 0.4]}}, "backward": {"rev-vdW-DF2_zero_point_change_to_the_top_eV": 0.0, "rev-vdW-DF2_prefactor_over_the_top_at_300_°C_per_s": "5.3e+12", "log10_rate_constant_per_s": {"rev-vdW-DF2": [-3.2, -0.4, 1.5], "r²SCAN+rVV10": [-4.9, -1.8, 0.3], "optB88-vdW": [-2.9, -0.2, 1.7], "RPBE": [-3.2, -0.4, 1.6], "range": [2.0, 1.6, 1.4], "range_without_RPBE": [2.0, 1.6, 1.4]}}, "from_the_gas": {"about": "Of an ideal gas that is trapped at every collision, and then either leaves or takes this step, on 15 sites a nm².", "collisions_per_site_and_s_at_10_Pa": [7900.0, 7200.0, 6600.0], "log10_chance_per_collision": {"rev-vdW-DF2": [-12.0, -10.3, -9.0], "r²SCAN+rVV10": [-12.1, -10.3, -9.1], "optB88-vdW": [-11.5, -9.9, -8.7], "RPBE": [-18.2, -15.4, -13.4], "range": [6.7, 5.5, 4.7], "range_without_RPBE": [0.6, 0.4, 0.4]}}}, "in_rev-vdW-DF2": {"apart": {"SiF4*": "no bond to the slab", "F*": "F to 1 Si", "SiF3*": "Si to 1 Co and 3 Si"}, "along_the_path": {"before": {"eV_against_the_top_on_the_structures_mesh": -1.02, "parting_Si2–F5_Å": 1.57, "bonded": "no bond to the slab"}, "top": {"eV_against_the_top_on_the_structures_mesh": 0.0, "parting_Si2–F5_Å": 1.7, "bonded": "F to 1 Si"}, "after": {"eV_against_the_top_on_the_structures_mesh": -1.34, "parting_Si2–F5_Å": 2.93, "bonded": "Si to 1 Co and 2 Si; F to 1 Si"}}, "at_the_top": {"bonds_to_the_slab_Å": {"F5–Si(s)": [2.15]}, "own_bonds_Å": {"F1–Si2": 1.62, "Si2–F3": 1.59, "Si2–F4": 1.59, "Si2–F5": 1.7}, "bader_charge_e": -0.37, "bader_charges_e": {"F1": -0.88, "Si2": 3.07, "F3": -0.84, "F4": -0.83, "F5": -0.88}, "work_function_eV": {"clean": 5.15, "with_it": 5.71}, "largest_move_of_a_slab_atom_Å": 0.06, "wavenumbers_cm-1": "141i 21 34 41 53 129 210 292 318 319 414 546 786 849 925", "structure_Å": "F1 0.00 0.00 2.26; Si2 -1.41 -0.75 2.49; F3 -0.92 -2.14 3.10; F4 -2.01 0.22 3.60; F5 -2.94 -1.30 2.00; Si(s) -3.37 -1.90 -0.02"}}, "notes": ["SiF4* is taken as it lands from the gas, with no full bond from its Si to the slab. A form with one may be much lower, and may be the one in which it lands on another face."], "run_times": ["a search for a fragment's poses with the learned potential PET-MAD (113 atoms): 612 s on 16 vCPUs (AMD EPYC).", "a search for a step's saddles with the learned potential PET-MAD (113 atoms): 3,137 s on 16 vCPUs (AMD EPYC).", "rev-vdW-DF2 search for a saddle and its ends in our DFT code, with the learned potential PET-MAD choosing the steps, 2 runs (113 atoms): 1,430 to 1,573 s each on 16 vCPUs (Intel Xeon).", "rev-vdW-DF2 relaxation of a slab in our DFT code (108 atoms): 32 s on 16 vCPUs (AMD EPYC).", "rev-vdW-DF2 single point on a slab in our DFT code, with a search for lower electronic states, 3 runs (108 to 113 atoms): 27 to 418 s each on 16 vCPUs (AMD EPYC).", "r²SCAN+rVV10 single point on a slab in our DFT code, with a search for lower electronic states, 2 runs (108 to 113 atoms): 159 to 194 s each on 16 vCPUs (AMD EPYC).", "optB88-vdW single point on a slab in our DFT code, with a search for lower electronic states, 2 runs (108 to 113 atoms): 43 to 54 s each on 16 vCPUs (AMD EPYC).", "RPBE single point on a slab in our DFT code, with a search for lower electronic states, 2 runs (108 to 113 atoms): 38 to 75 s each on 16 vCPUs (AMD EPYC, Intel Xeon).", "searches for saddles and their ends with a learned potential, and not DFT (113 atoms): 19 s on one shared H100.", "rev-vdW-DF2 force constants of an adsorbate by finite differences in our DFT code (113 atoms): 1,260 s on 16 vCPUs (Intel Xeon)."]}